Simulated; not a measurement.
{"formula": "ScZrV2O6", "space_group": "P1", "property": "refractive index and optical absorption", "method": {"name": "r²SCAN+U by independent particles, moved to HSE06's gap, without excitons, local fields, phonons or spin–orbit coupling", "program": "dft", "known_error": "We have no test on magnets, and in our tests on 54 other crystals with direct gaps over 1.2 eV, it missed the refractive index measured below the gap by 3% on average."}, "notes": ["HSE06 can hold up moments and open a false gap in a compound that is really a metal, as many with one d electron or a mixed valence are.", "The onsets share the error of HSE06's gap. In our tests on seven magnetic oxides of Ti or V, HSE06's gap was 0.9 to 2.2 eV wider than the measured one.", "The remaining notes are on the crystal's structure and ground state.", "In our tests on oxides, the gap in r²SCAN with a U missed measured ones by 0.5 eV on average, and was about as often too wide as too narrow.", "r²SCAN+U can choose the wrong magnetic order, or give one to a crystal that really has none.", "With a U, an order of the d orbitals can distort a crystal far more than it really does."], "caution": "Some of these results are doubtful; see the notes after them.", "structure": {"cell": {"a": 5.232, "b": 5.249, "c": 5.595, "alpha": 117.37, "beta": 90.07, "gamma": 119.6}, "sites": [["Sc", "1a", 0, 0, 0], ["Zr", "1a", 0.5035, 0.9995, 0.5025], ["V", "1a", 0.2998, 0.5914, 0.8908], ["V", "1a", 0.7981, 0.5865, 0.3855], ["O", "1a", 0.0971, 0.7743, 0.1735], ["O", "1a", 0.1957, 0.7675, 0.6839], ["O", "1a", 0.3942, 0.4868, 0.1753], ["O", "1a", 0.5782, 0.4821, 0.6854], ["O", "1a", 0.6903, 0.0815, 0.181], ["O", "1a", 0.9031, 0.0932, 0.6814]], "relaxed_in": "r²SCAN+U (U = 1 eV on V)", "starting_structure": "a calculated one from the Alexandria database"}, "values": {"refractive_index_at_long_wavelengths": 2.36, "electronic_permittivity": 5.56, "refractive_index_at_589_nm": 2.4, "refractive_index_at_589_nm_by_polarisation": {"at 3° from c": 1.19, "nearly perpendicular to the ac plane": 2.19, "at 6° from a": 3.59}, "birefringence_at_long_wavelengths": 0.276, "birefringence_at_589_nm": 2.396, "abbe_number": null, "onset_of_direct_absorption_at_1_per_μm_eV": 1.8, "onset_above_band_gap_eV": 0.08, "onset_of_direct_absorption_at_10_per_μm_eV": 1.8, "direct_absorption_at_589_nm_per_μm": 29, "efficiency_of_an_ideal_solar_cell_0.5_μm_thick_by_direct_absorption_percent": 18.0}, "ground_state": {"method": "r²SCAN+U", "program": "dft", "energy_above_hull_meV_per_atom": 38, "magnetic_order": "antiferromagnetic"}, "notes_on_the_results": {"notes": ["Every transition is moved up by 1.05 eV, which makes the least direct gap 1.80 eV, as in HSE06. The band gap in HSE06 is 1.71 eV, and without phonons nothing is absorbed between the two.", "The transition across r²SCAN+U's least direct gap is weak: its Kane energy 2|p|²/m is 0.04 eV, as a mean over polarisations. No transition at that point up to 3.0 eV higher has a mean Kane energy of 1 eV. But absorption is strong just above that gap, so the transition across the least direct gap doesn't describe the edge.", "The polarisations' onsets lie close together: their spread, from where one reaches 1 per μm to where all do, is 0.04 eV.", "Up to 9 eV, the mean ε₂, smoothed by 0.1 eV, has peaks of 5.2 at 1.9 eV and 2.6 at 3.8 eV.", "Light of 589 nm lies above the direct gap, so the index there is the real part of a complex one, which we haven't tested and which can change fast with the wavelength. The mean index doesn't rise from 656 nm to 486, where it is 2.58 and 2.13, so it has no Abbe number.", "Sunlight (AM1.5G) offers 22.1 mA/cm² above the band gap of 1.71 eV, of which a film 500 nm thick on a mirror, with no reflection at its front, absorbs 14.0 by direct transitions. With only the radiative loss of a perfect absorber with that gap, a film's efficiency would be 18.0%. That is as uncertain as the absorption near the edge.", "The shift exceeds the gap that it corrects, so the strength of the absorption near the edge is uncertain. Where that absorption is strong, the index is uncertain too, even at long wavelengths. In a magnet one shift for all transitions is crude, and those within an ion's own shell, which colour many such crystals, are missing.", "The remaining notes are on the crystal's structure and ground state.", "The crystal's relaxation began in space group R3 with 10 atoms in the primitive cell, and didn't keep that symmetry.", "Against the structure on which the magnetic orders were first compared, the lowest one's relaxation strains the crystal by up to 1.0%."]}, "run_times": {"this_property": ["HSE06 single point with band energies (20 atoms, 32 k-points, bands at 2 k-points, spin-polarised): 71 s on 16 vCPUs (AMD EPYC).", "r²SCAN+U single point with independent-particle optics (20 atoms, 256 k-points, 178 bands, k·p interpolation between the k-points, spin-polarised): 3.8 min on 16 vCPUs (AMD EPYC).", "r²SCAN+U single point with independent-particle optics (20 atoms, 256 k-points, 1 k-point for the optics, 65 empty bands, spin-polarised): 1.9 min on 16 vCPUs (AMD EPYC).", "Together these used 1.8 vCPU-hours."]}}